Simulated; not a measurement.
{"formula": "AgTeO3", "space_group": "P2_1/c", "property": "refractive index and optical absorption", "method": {"name": "r²SCAN by independent particles, moved to HSE06's gap, without excitons, local fields, phonons or spin–orbit coupling", "program": "dft", "known_error": "In our tests on 54 crystals with direct gaps over 1.2 eV, it missed the refractive index measured below the gap by 3% on average, while Abbe numbers were about a quarter too high, and absorption near the edge was often only half the measured."}, "notes": ["If p, d or f levels of Te form a band edge, spin–orbit coupling mixes them, which can brighten a weak or forbidden transition, though not one that parity forbids, and can shrink the spread between polarisations.", "The onsets share the error of HSE06's gap. In our tests on 80 compounds of Cu or Ag, HSE06 missed the measured gap by 0.35 eV on average, and was usually too narrow.", "The remaining notes are on the crystal's structure and ground state.", "r²SCAN puts Cu's and Ag's filled d levels too high, so such a compound's gap is typically 0.8 to 1.5 eV too narrow, and can close."], "structure": {"cell": {"a": 6.517, "b": 6.958, "c": 13.313, "beta": 90.75}, "sites": [["Ag", "4e", 0.0155, 0.1737, 0.4282], ["Ag", "4e", 0.032, 0.5516, 0.3104], ["Te", "4e", 0.365, 0.1573, 0.6432], ["Te", "4e", 0.494, 0.636, 0.5898], ["O", "4e", 0.0806, 0.1458, 0.6408], ["O", "4e", 0.3092, 0.1529, 0.8037], ["O", "4e", 0.3084, 0.6728, 0.1311], ["O", "4e", 0.3336, 0.0543, 0.1614], ["O", "4e", 0.3387, 0.1846, 0.4854], ["O", "4e", 0.3399, 0.5813, 0.4647]], "relaxed_in": "r²SCAN", "starting_structure": "a calculated one from the Materials Project"}, "values": {"refractive_index_at_long_wavelengths": 2.08, "electronic_permittivity": 4.35, "refractive_index_at_589_nm": 2.17, "refractive_index_at_589_nm_by_polarisation": {"along a": 2.09, "along c": 2.2, "along b": 2.21}, "birefringence_at_long_wavelengths": 0.094, "birefringence_at_589_nm": 0.118, "abbe_number": 17, "onset_of_direct_absorption_at_1_per_μm_eV": 3.23, "onset_above_band_gap_eV": 0.21, "onset_of_direct_absorption_at_10_per_μm_eV": 3.57, "direct_absorption_at_589_nm_per_μm": 0, "efficiency_of_an_ideal_solar_cell_0.5_μm_thick_by_direct_absorption_percent": 2.4}, "ground_state": {"method": "r²SCAN", "program": "dft", "energy_above_hull_meV_per_atom": 0, "magnetic_order": "none"}, "notes_on_the_results": {"notes": ["Every transition is moved up by 1.06 eV, which makes the least direct gap 3.18 eV, as in HSE06. The band gap in HSE06 is 3.02 eV, and without phonons nothing is absorbed between the two.", "The transition across r²SCAN's least direct gap, at Γ, is weak: its Kane energy 2|p|²/m is 0.15 eV, as a mean over polarisations. The first transition at that point whose mean Kane energy is 1 eV or more lies 2.37 eV higher.", "Some polarisation reaches 1 per μm at 3.19 eV, and at 3.44 eV all of them do, a spread of 0.25 eV. The first polarisation lies along b and the last at 33° from a, 90° apart.", "Up to 10 eV, the mean ε₂, smoothed by 0.1 eV, has a peak of 4.3 at 6.6 eV.", "Sunlight (AM1.5G) offers 1.8 mA/cm² above the band gap of 3.02 eV, of which a film 500 nm thick on a mirror, with no reflection at its front, absorbs 1.0 by direct transitions. With only the radiative loss of a perfect absorber with that gap, a film's efficiency would be 2.4%."]}, "run_times": {"this_property": ["HSE06 single point with band energies (40 atoms, 18 k-points, bands at 7 k-points): 54 s on 32 vCPUs (AMD EPYC).", "r²SCAN single point with independent-particle optics (40 atoms, 36 k-points, 18-point k-mesh for the optics, 338 bands, k·p interpolation between the k-points): 58 s on 16 vCPUs (AMD EPYC).", "r²SCAN single point with independent-particle optics (40 atoms, 36 k-points, 1 k-point for the optics, 58 empty bands): 36 s on 16 vCPUs (AMD EPYC).", "Together these used 54 vCPU-minutes."]}}